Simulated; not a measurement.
{"formula": "Sc2PdO", "space_group": "C2/m", "property": "relaxed structure and formation energy", "method": {"name": "r²SCAN", "program": "dft", "known_error": "On compounds other than oxides and halides in our tests, it missed measured formation enthalpies by 0.06 eV per atom and volumes by 1.6% on average. Its competing phases and elements may have used any of our builds. Put on one zero, their energies agreed within 0.13 meV per atom in nine of ten, but about one magnetic run in fifty ended in another state."}, "notes": ["A learned potential took the relaxation's first steps, and DFT finished it. No distortion of lower symmetry was looked for, except any that an order of spins or orbitals brings, so the crystal may be unstable against one.", "The hull is built from a list of measured and predicted phases of these elements, in the same method. Most of those were relaxed by a learned potential and then loosely by DFT, which in a few left the potential's cell as it was.", "In our tests the cohesive energies of 22 transition metals missed by 0.4 eV per atom on average, and a compound carries its elements' errors in proportion.", "The states at the Fermi level are averaged over about 0.1 eV.", "A label such as Sc1 counts that element's sites, in the structure's order.", "The formation energy is relative to hcp Sc (ferromagnetic in r²SCAN, unlike the real metal; the moments lower that metal by about 40 meV per Sc atom), fcc Pd (ferromagnetic in r²SCAN, unlike the real metal; the moments lower that metal by about 10 meV per Pd atom) and O₂ molecules.", "Our list of phases has no other structure of this formula, so none was compared."], "structure": {"cell": {"a": 13.271, "b": 3.352, "c": 6.511, "beta": 111.09}, "sites": [["Sc", "4i", 0.0194, 0, 0.2704], ["Sc", "4i", 0.2979, 0, 0.2711], ["Pd", "4i", 0.3828, 0, 0.9268], ["O", "4i", 0.1066, 0, 0.6029]], "relaxed_in": "r²SCAN", "before_relaxation": {"source": "a calculated one from the Alexandria database", "space_group": "C2/m", "cell": {"a": 13.376, "b": 3.362, "c": 6.559, "beta": 110.96}, "sites": [["Sc", "4i", 0.019, 0, 0.2706], ["Sc", "4i", 0.2978, 0, 0.2713], ["Pd", "4i", 0.3822, 0, 0.9273], ["O", "4i", 0.1072, 0, 0.6015]]}}, "values": {"formation_energy_eV_per_atom": -1.979, "energy_above_hull_meV_per_atom": 102, "cohesive_energy_eV_per_atom": 5.73, "band_gap_eV": 0.0, "states_at_fermi_level_per_eV_per_atom": 0.53, "unenhanced_sommerfeld_coefficient_mJ_per_K2_per_mol_of_atoms": 1.25, "density_g_per_cm3": 5.22, "volume_Å3_per_atom": 16.89, "magnetic_order": "none", "dimensions_of_bonding": 3, "is_polar": false, "nearest_neighbours_Å": {"Sc–O": 2.06, "Sc–Pd": 2.71}, "neighbours": {"Sc1": "2 O at 2.06 and 2.11 Å (79° apart), 4 Pd (2 at 2.71 and 2 at 2.86 Å) and 8 Sc at 3.21 to 3.52 Å", "Sc2": "2 O at 2.08 Å (107° apart), 3 Pd (2 at 2.83 and 1 at 2.85 Å) and 9 Sc at 3.35 to 3.70 Å", "Pd": "7 Sc at 2.71 to 2.86 Å and 1 Pd at 2.91 Å", "O": "4 Sc (1 at 2.06, 2 at 2.08 and 1 at 2.11 Å) [OSc₄ tetrahedron, angles 101 to 117°]"}, "lowest_mixture_of_other_formulas": [{"formula": "ScPd", "space_group": "Pm-3m", "share_of_atoms": 0.375, "formation_energy_eV_per_atom": -0.908, "structure_is_from": "the Materials Project"}, {"formula": "Sc2O3", "space_group": "Ia-3", "share_of_atoms": 0.312, "formation_energy_eV_per_atom": -3.857, "structure_is_from": "the Materials Project"}, {"formula": "Sc3PdO", "space_group": "I4/mcm", "share_of_atoms": 0.312, "formation_energy_eV_per_atom": -1.711, "structure_is_by_analogy": true}], "energy_above_that_mixture_meV_per_atom": 102}, "notes_on_the_results": {"notes": ["No lower state came from starting with parallel or opposed spins."]}, "run_times": {"relaxation_and_ground_state": ["The learned potential PET-MAD, first guess at the structure, which DFT may not use (8 atoms): 9 s on 4 vCPUs (AMD EPYC).", "r²SCAN single point, 3 runs (8 atoms): from 10 s (288 k-points, light settings) to 17 s (80 k-points, spin-polarised) on 4 vCPUs (AMD EPYC), summing to 38 s.", "r²SCAN single point, 9 runs: from 7 s (8 atoms, 288 k-points, spin-polarised, light settings) to 22 s (16 atoms, 144 k-points, spin-polarised, light settings) on 16 vCPUs (AMD EPYC), summing to 1.9 min.", "r²SCAN relaxation (8 atoms, 288 k-points, 6 steps): 12 s on 16 vCPUs (AMD EPYC).", "r²SCAN single point with band energies (8 atoms, 384 k-points, bands at 414 k-points): 12 s on 16 vCPUs (AMD EPYC).", "Together these used 39 vCPU-minutes."]}}